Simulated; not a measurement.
{"formula": "C16H14Ag4I5N", "space_group": "Pc", "property": "Bader charges", "method": {"name": "r²SCAN+rVV10, with Bader's analysis of the density", "program": "our DFT code", "known_error": "In our tests on over 100 crystals, our DFT code's and VASP's mean charges of an element differed by 0.01 e in the median, and by about 0.3 e at most, in perchlorates, where our DFT code's match a calculation with all the electrons."}, "notes": ["Sites are numbered by element in the order of the structure's list, and are given only where an element's atoms differ by 0.05 e or more.", "A Bader charge is not an oxidation state: in a salt it's usually smaller, and in an alloy it also counts how the atoms share the space.", "Our own script averages the atoms' charges, and gives any maximum of the density on a bond between two like atoms of a non-metal or metalloid to those atoms.", "The values leave out spin–orbit coupling.", "The remaining notes are on the crystal's structure and ground state.", "r²SCAN+rVV10 puts Cu's and Ag's filled d levels too high, so such a compound's gap is typically 0.6 to 1.1 eV too narrow, and can close.", "With spin–orbit coupling a gap in r²SCAN+rVV10 is usually too narrow, so it needn't be nearer the real one than the gap without."], "caution": "The crystal's structure or ground state is in some doubt; see the notes after the results.", "structure": {"cell": {"a": 12.875, "b": 4.509, "c": 21.75, "beta": 112.34}, "sites": [["Ag", "2a", 0, -0.026, 0], ["Ag", "2a", 0.0705, 0.4705, 0.9325], ["Ag", "2a", 0.1215, 0.4947, 0.1486], ["Ag", "2a", 0.1589, 0.0202, 0.2468], ["C", "2a", 0.421, -0.022, 0.9382], ["C", "2a", 0.4272, 0.2314, 0.4865], ["C", "2a", 0.4797, 0.0128, 0.2115], ["C", "2a", 0.4965, 0.1832, 0.6676], ["C", "2a", 0.5181, 0.07, 0.93], ["C", "2a", 0.5307, 0.3507, 0.5266], ["C", "2a", 0.5376, 0.4131, 0.0769], ["C", "2a", 0.5669, 0.0899, 0.2717], ["C", "2a", 0.6027, 0.313, 0.6841], ["C", "2a", 0.6215, 0.049, 0.4698], ["C", "2a", 0.6278, 0.2596, 0.5178], ["C", "2a", 0.6714, 0.0326, 0.7881], ["C", "2a", 0.6919, 0.2378, 0.7449], ["C", "2a", 0.7256, 0.36, 0.1593], ["C", "2a", 0.7981, 0.3675, 0.7604], ["C", "2a", 0.8149, 0.4312, 0.2177], ["N", "2a", 0.6243, 0.5165, 0.6429], ["H", "2a", 0.3402, 0.0701, 0.9072], ["H", "2a", 0.3511, 0.3029, 0.4925], ["H", "2a", 0.3973, 0.1105, 0.1992], ["H", "2a", 0.4273, 0.2352, 0.6216], ["H", "2a", 0.4574, 0.3806, 0.082], ["H", "2a", 0.5131, 0.2367, 0.893], ["H", "2a", 0.5506, 0.2462, 0.3049], ["H", "2a", 0.562, 0.2014, 0.0624], ["H", "2a", 0.6976, 0.0214, 0.9638], ["H", "2a", 0.7091, 0.3536, 0.5476], ["H", "2a", 0.7402, -0.0249, 0.834], ["H", "2a", 0.7342, 0.2025, 0.1239], ["H", "2a", 0.8662, 0.3066, 0.8063], ["H", "2a", 0.8953, 0.3257, 0.2283], ["I", "2a", 0.08, 0.0432, 0.355], ["I", "2a", 0.2155, 0.26, 0.0602], ["I", "2a", 0.3036, 0.4813, 0.7763], ["I", "2a", 0.8531, 0.5025, 0.443], ["I", "2a", 0.9616, 0.0482, 0.6293]], "relaxed_in": "r²SCAN+rVV10", "starting_structure": "a measured one from the Crystallography Open Database"}, "values": {"mean_charges_e": {"Ag": 0.33, "C": 0.05, "N": -1.32, "H": 0.09, "I": -0.41}, "charges_of_unlike_sites_e": {"C1": -0.03, "C2": -0.04, "C3": -0.02, "C4": -0.01, "C5": -0.04, "C6": -0.04, "C7": 0.29, "C8": -0.02, "C9": 0.39, "C10": -0.05, "C11": -0.07, "C12": -0.03, "C13": 0.01, "C14": 0.48, "C15": -0.02, "C16": 0.03, "H1": 0.08, "H2": 0.06, "H3": 0.1, "H4": 0.09, "H5": 0.08, "H6": 0.06, "H7": 0.08, "H8": 0.09, "H9": 0.07, "H10": 0.05, "H11": 0.1, "H12": 0.12, "H13": 0.12, "H14": 0.12}, "mean_basin_volumes_Å3": {"Ag": 22.1, "C": 10.7, "N": 10.7, "H": 6.3, "I": 44.4}}, "ground_state": {"method": "r²SCAN+rVV10", "program": "our DFT code", "energy_above_hull_meV_per_atom": 132, "magnetic_order": "none"}, "notes_on_the_results": {"notes": ["The remaining notes are on the crystal's structure and ground state.", "The crystal's relaxation moved far from the starting structure.", "The ground state's band edges weren't searched for again with spin–orbit coupling, so its gap with that may be too wide."]}, "run_times": {"this_property": ["Our DFT code, r²SCAN+rVV10 single point with Bader charges (80 atoms, 36 k-points): 65 s on 16 vCPUs (AMD EPYC)."]}}